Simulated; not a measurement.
{"formula": "Cu2In2Te3S", "space_group": "C2", "property": "point defect", "of": {"defect": "In vacancy"}, "method": {"name": "HSE06 supercell at one k-point, with the atoms held where r²SCAN+rVV10 left them after a search in PBEsol, and corrected for its size", "program": "VASP 6.6.1, with our DFT code for the band gap and the permittivities, and pydefect 0.10.1 for the correction", "known_error": "This sort of defect wasn't checked systematically, but donors' levels deeper than 0.1 eV were 0.3 eV from measured ones on average, and anion vacancies' 0.5 eV."}, "notes": ["Only the nearest neighbours are listed, so longer bonds may be left out.", "The remaining notes are on the crystal's structure and ground state.", "r²SCAN+rVV10 puts Cu's and Ag's filled d levels too high, so such a compound's gap is typically 0.6 to 1.1 eV too narrow, and can close.", "With spin–orbit coupling a gap in r²SCAN+rVV10 is usually too narrow, so it needn't be nearer the real one than the gap without."], "caution": "Some of these results are doubtful; see the notes after them.", "values": {"host_band_gap_eV": 0.99, "stable_charges": null, "transition_levels": [{"charges": "+1/-1", "above_valence_band_eV": null, "below_conduction_band_eV": null}, {"charges": "-1/-2", "above_valence_band_eV": null, "below_conduction_band_eV": null}, {"charges": "-2/-3", "above_valence_band_eV": null, "below_conduction_band_eV": null}]}, "structure": {"cell": {"a": 13.473, "b": 6.014, "c": 6.04, "beta": 116.6}, "sites": [["Cu", "4c", 0.1131, 0, 0.8351], ["In", "4c", 0.1203, 0.4564, 0.3844], ["Te", "2a", 0, 0.759, 0], ["Te", "4c", 0.2492, 0.7257, 0.7884], ["S", "2b", 0, 0.2036, 0.5]], "relaxed_in": "r²SCAN+rVV10", "starting_structure": "a calculated one from the Open Quantum Materials Database"}, "ground_state": {"method": "r²SCAN+rVV10", "program": "our DFT code", "energy_above_hull_meV_per_atom": 20, "magnetic_order": "none"}, "notes_on_the_results": {"notes": ["Charges from +1 to −3 were calculated, in a supercell of 48 atoms whose images lie 11.3 Å apart. There, at one mean-value k-point, away from Γ, VASP relaxed 27 defect structures with PBEsol, and then, with r²SCAN+rVV10, the best at each charge that the defect held. A relaxation stops, often at its first step in the second functional, once it is predicted to gain under 4 meV more in the first or 8 meV in the second, and that gain is counted. One that runs out of steps may have up to 50 meV left. The size correction (after Kumagai and Oba) uses a static permittivity of 12.5 to 13.7 by axis, from our DFT code's perturbation theory with r²SCAN. That functional gives this crystal a direct gap of only 0.45 eV, so the permittivity is a rough one, from a coarse k-mesh that avoids the points of high symmetry.", "VASP then ran HSE06 on four of the defect's structures and on the perfect cell, with the atoms held. Those are the states that were stable in r²SCAN or might become so, and the hybrid hasn't tested any other charge. The valence-band top is the perfect cell's highest level, moved by r²SCAN's step from its k-point to the true top, and the gap of 1.0 eV is HSE06's by our DFT code. These values leave out spin–orbit coupling, which narrows the ground state's gap by 0.12 eV.", "A carrier is widely spread in the hybrid. In so small a cell its exchange with itself and the size correction then make its level too deep, so that isn't settled. In our tests such acceptors came out 0.15 to 0.35 eV deeper than measured.", "As the Fermi level rises through the gap, the defect's charge seems to go from +1 to −1, then −2, then −3. (+1/−1) isn't settled, and came out 0.12 eV above the valence-band top and 0.87 eV below the conduction-band bottom. It takes more than one electron at once, but there the charge 0 lies 0.09 eV higher by a hydrogen-like estimate, so near that a negative U isn't shown. (−1/−2) isn't settled, and came out 0.43 eV above the valence-band top and 0.56 eV below the conduction-band bottom. (−2/−3) isn't settled, and came out 0.85 eV above the valence-band top and 0.14 eV below the conduction-band bottom.", "Counting from the valence-band top, the study from r²SCAN+rVV10's energies, in the same gap, has (0/−1) shallow, about 0.034 eV from the valence-band top by a hydrogen-like model; (−1/−2) at 0.34 eV; (−2/−3) at 0.65 eV.", "At a charge of −3, its nearest S (at first 2.54 Å away) moves about 0.05 Å inwards, and its 3 nearest Te (at first 2.78 to 2.82 Å away) move about 0.3 Å inwards. At a charge of −2, with one unpaired electron and 34% of the atoms' spin on two Te, its nearest S (at first 2.54 Å away) moves about 0.05 Å inwards, and its 3 nearest Te (at first 2.78 to 2.82 Å away) move about 0.3 Å inwards. At a charge of −1, its nearest S (at first 2.54 Å away) moves by under 0.05 Å on average, and its 3 nearest Te (at first 2.78 to 2.82 Å away) move about 0.3 Å inwards. At a charge of +1, one Te atom nearby moves 1.7 Å towards the site, and then has 1 In at 2.93 Å, 2 Te at 2.98 to 3.08 Å and 1 S at 3.42 Å.", "At a charge of +1, −1 and −2 a carrier has a wide orbital, which in so small a cell gains up to 0.10 eV too much by exchange with itself, so it may be bound that much less.", "At a charge of −1 or above, the vacancy's holes can bond the anions around it in many ways. So further starting structures brought those anions together, or moved one towards the empty site. The most promising new structures, if any, were also relaxed in r²SCAN+rVV10, and count where it finds them clearly lower. A still lower one isn't ruled out. That near the conduction-band bottom, and at so high a charge, (−2/−3) may not lie in the gap at all, given the error of the correction for the cell's size."]}, "run_times": {"this_property": ["Our DFT code, r²SCAN single point, 2 runs (8 atoms): 14 s (50 k-points) and 20 s (200 k-points) on 4 vCPUs.", "Our DFT code, r²SCAN single point with band energies, 3 runs (8 atoms): from 10 s (5×5×5 k-mesh, bands at 4 k-points) to 40 s (96 k-points, bands at 194 k-points) on 4 vCPUs, summing to 67 s.", "Our DFT code, HSE06 single point with band energies (8 atoms, 75 k-points, bands at 1 k-point): 2.0 min on 16 vCPUs (Intel Xeon).", "Our DFT code, HSE06 single point (8 atoms, 75 k-points): 62 s on 16 vCPUs (AMD EPYC).", "Our DFT code, r²SCAN DFPT permittivity and Born charges with their ground state (8 atoms, 48 k-points): 6.6 min on 4 vCPUs (AMD EPYC 9R45).", "Our DFT code, r²SCAN DFPT Γ-point phonons with their ground state (8 atoms, 48 k-points): 29 min on 4 vCPUs (AMD EPYC 9R45).", "pydefect, finite-size charge corrections, 33 runs: 2 to 3 s each on 4 vCPUs (AMD EPYC), summing to 72 s.", "Its runs, timed or not, include those on the perfect crystal, and the semilocal search for the defect's structures."]}}